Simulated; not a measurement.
{"formula": "RbKNaAs", "space_group": "P-3m1", "property": "spin–orbit splittings at the band edges", "method": {"name": "r²SCAN with spin–orbit coupling", "program": "dft", "known_error": "In our tests on 11 semiconductors with no atom heavier than tellurium, r²SCAN's split-off energies were typically 5% under the measured ones (in Carrier and Wei, arXiv:cond-mat/0403409), while its gaps are usually too narrow, and its spin splittings have had only one test against measurement (Sakano et al., arXiv:1205.3005)."}, "notes": ["The bands, and so the gap, were made self-consistent with spin–orbit coupling, with no atom moved.", "The crystal has an inversion, which with time reversal keeps every level twofold, so no band's spins are split."], "caution": "The crystal's structure or ground state is in some doubt; see the notes after the results.", "structure": {"cell": {"a": 5.343, "c": 10.786}, "sites": [["Rb", "2d", "1/3", "2/3", 0.0894], ["K", "2d", "1/3", "2/3", 0.4174], ["Na", "2c", 0, 0, 0.2652], ["As", "2d", "1/3", "2/3", 0.7399]], "relaxed_in": "r²SCAN+rVV10", "starting_structure": "a calculated one from the Open Quantum Materials Database"}, "values": {"r²SCAN_gap_without_the_coupling_eV": 0.6, "r²SCAN_gap_with_the_coupling_eV": 0.53, "valence_top_at": "Γ", "conduction_bottom_at": "Γ", "valence_spin_splitting_meV": 0, "valence_spin_splitting_coefficient_α_eV_Å": 0, "conduction_spin_splitting_meV": 0, "conduction_spin_splitting_coefficient_α_eV_Å": 0}, "ground_state": {"method": "r²SCAN+rVV10", "program": "dft", "energy_above_hull_meV_per_atom": 0, "magnetic_order": "none"}, "notes_on_the_results": {"notes": ["Without the coupling, neither edge is a threefold level that lies clear of the other bands, so no split-off energy is given.", "The remaining notes are on the crystal's structure and ground state.", "At its size, the gap in r²SCAN+rVV10 is typically 20 to 40% too narrow, by our tests, and can be under half the real one."]}, "run_times": {"this_property": ["r²SCAN single point, 2 runs (8 atoms): 7 s (196 k-points) and 8 s (75 k-points) on 4 vCPUs (Intel Xeon).", "r²SCAN single point with band energies, 2 runs (8 atoms, 108 k-points): 6 s (bands at 4 k-points) and 19 s (bands at 81 k-points) on 4 vCPUs.", "r²SCAN+SOC single point with band energies (8 atoms, 75 k-points, with a search for the band edges over many further k-points): 11 s on 16 vCPUs (Intel Xeon).", "Together these used 5.6 vCPU-minutes."]}}